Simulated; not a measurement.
{"formula": "Sr3CaBi2", "space_group": "Ibam", "property": "band gap", "method": {"name": "HSE06, without phonons or spin–orbit coupling", "program": "dft", "known_error": "We have no test on such magnets, and in our tests on 44 magnetic insulators of 3d metals HSE06 missed the measured gap by 0.7 eV on average."}, "notes": ["Whether the gap is direct is judged in the zone of the magnetic cell, which is twice as large as the crystal's primitive cell and folds its bands.", "Spin–orbit coupling, which is left out, may narrow or close this gap.", "In our tests on 266 insulators with bismuth, it took 0.45 eV off the gap in the median, and up to 1.7.", "HSE06 with spin–orbit coupling isn't set up here for magnets.", "The remaining notes are on the crystal's structure and ground state.", "The ground state's band edges weren't searched for again with spin–orbit coupling, so its gap with that may be too wide. The ground state's two gaps alone don't show whether spin–orbit coupling has inverted the bands.", "r²SCAN+rVV10 can choose the wrong magnetic order, or give one to a crystal that really has none."], "structure": {"cell": {"a": 7.004, "b": 18.136, "c": 6.989}, "sites": [["Sr", "4a", 0, 0, 0.25], ["Sr", "8j", 0.2461, 0.3233, 0], ["Ca", "4b", 0.5, 0, 0.25], ["Bi", "8j", 0.2452, 0.6332, 0]], "relaxed_in": "r²SCAN+rVV10", "starting_structure": "a calculated one from the Alexandria database"}, "values": {"band_gap_eV": 0.24, "gap_type": "indirect", "least_direct_gap_eV": 0.64, "band_gap_with_spin_orbit_eV": null, "sizes_of_the_largest_moments_within_atomic_spheres_μB": {"Ca": 0.23, "Sr": 0.2}}, "ground_state": {"method": "r²SCAN+rVV10", "program": "dft", "energy_above_hull_meV_per_atom": 66, "band_gap_eV": 0.16, "band_gap_with_spin_orbit_eV": 0.1, "magnetic_order": "antiferromagnetic"}, "run_times": {"this_property": ["HSE06 single point with band energies, 4 runs (24 atoms, 12 k-points, spin-polarised): from 72 s (bands at 8 k-points) to 2.4 min (bands at 9 k-points) on 32 vCPUs (Intel Xeon), summing to 7.2 min."]}}